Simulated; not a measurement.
{"formula": "LaFe3(BO3)4", "space_group": "R32", "property": "magnetic ground state among collinear orders", "method": {"name": "r²SCAN+U (U = 2.5 eV on Fe)", "program": "dft", "known_error": "On oxides and halides with a U in our tests, it told rightly whether a magnet has a net moment or is an antiferromagnet in 158 of 184, missed measured ordered moments by 0.3 μB on average, and gave an order to 10 of 11 that really have none."}, "notes": ["The moments are spins alone, and a site's is that within a sphere whose radius is about 0.4 of its atom's shortest bond.", "A label such as O3 counts that element's sites, in the structure's order.", "In our tests on oxides, the gap in r²SCAN with a U missed measured ones by 0.5 eV on average, and was about as often too wide as too narrow."], "caution": "Some of these results are doubtful; see the notes after them.", "values": {"magnetic_order": "antiferromagnetic", "kind_of_order_is_decided_in_this_method": true, "net_moment_μB_per_formula_unit": 0.0, "site_moments_μB": {"Fe": [4.03, -4.03], "O3": [0.07, -0.07]}, "list_of_orders": [{"order": "the ground state's order (spins opposed in all of the Fe–Fe pairs at 3.20 Å and all at 4.45 Å)", "energy_meV_per_magnetic_atom": -17.6}, {"order": "spins opposed in all of the Fe–Fe pairs at 3.20 Å and 1/3 at 4.45 Å", "energy_meV_per_magnetic_atom": -14.7}, {"order": "spins opposed in 1/3 of the Fe–Fe pairs at 3.20 Å and 1/3 at 4.45 Å", "energy_meV_per_magnetic_atom": -14.7}, {"order": "spins opposed in 2/3 of the Fe–Fe pairs at 3.20 Å and none at 4.45 Å", "energy_meV_per_magnetic_atom": -14.5}, {"order": "parallel spins", "energy_meV_per_magnetic_atom": 0}]}, "structure": {"cell": {"a": 9.643, "c": 7.685}, "sites": [["La", "3a", 0, 0, 0], ["Fe", "9d", 0.5506, 0, 0], ["B", "3b", 0, 0, 0.5], ["B", "9e", 0.4458, 0, 0.5], ["O", "9e", 0.5892, 0, 0.5], ["O", "9e", 0.8565, 0, 0.5], ["O", "18f", 0.0259, 0.2163, 0.1878]], "relaxed_in": "r²SCAN+U (U = 2.5 eV on Fe)", "starting_structure": "a measured one from the Crystallography Open Database"}, "ground_state": {"method": "r²SCAN+U", "program": "dft", "energy_above_hull_meV_per_atom": 15}, "notes_on_the_results": {"notes": ["By their coarse meshes of k-points, the list's energies can be several meV off.", "Spins are opposed in all of the Fe–Fe pairs at 3.21 Å and in all at 4.44 Å. The spins form alternating (001) layers, 2.6 Å apart.", "This is the lowest state found from nine collinear starts. The list's distances and energies, per Fe, are from rougher runs with fewer k-points, on the structure relaxed from parallel spins. With the two compared states relaxed and with the full k-points, this state lies 18.3 meV per Fe below parallel spins. The list leaves out further states, from −9.6 up."]}}